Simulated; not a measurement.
{"formula": "RbYZnS3", "space_group": "Cmcm", "property": "spin–orbit splittings at the band edges", "method": {"name": "r²SCAN with spin–orbit coupling", "program": "dft", "known_error": "In our tests on 11 semiconductors with no atom heavier than tellurium, r²SCAN's split-off energies were typically 5% under the measured ones (in Carrier and Wei, arXiv:cond-mat/0403409), while its gaps are usually too narrow, and its spin splittings have had only one test against measurement (Sakano et al., arXiv:1205.3005)."}, "notes": ["The bands, and so the gap, were made self-consistent with spin–orbit coupling, with no atom moved.", "The crystal has an inversion, which with time reversal keeps every level twofold, so no band's spins are split.", "Coordinates of k are in the reciprocal axes of the conventional cell.", "The remaining notes are on the crystal's structure and ground state.", "The gap in r²SCAN+rVV10 is typically 20 to 30% too narrow, by our tests."], "caution": "Some of these results are doubtful; see the notes after them.", "values": {"r²SCAN_gap_without_the_coupling_eV": 3.05, "r²SCAN_gap_with_the_coupling_eV": 3.04, "valence_top_at": "Γ", "conduction_bottom_at": "zone-boundary point k = (0, 1, 0)", "valence_spin_splitting_meV": 0, "valence_spin_splitting_coefficient_α_eV_Å": 0, "conduction_spin_splitting_meV": 0, "conduction_spin_splitting_coefficient_α_eV_Å": 0}, "structure": {"cell": {"a": 3.975, "b": 14.489, "c": 10.507}, "sites": [["Rb", "4c", 0, 0.2591, 0.25], ["Y", "4a", 0, 0, 0], ["Zn", "4c", 0, 0.5404, 0.25], ["S", "4c", 0, 0.944, 0.25], ["S", "8f", 0, 0.3782, 0.5625]], "relaxed_in": "r²SCAN+rVV10", "starting_structure": "a calculated one, made by putting other elements into a structure from the Materials Project or the Crystallography Open Database and relaxing it with the learned potential PET-OMat"}, "ground_state": {"method": "r²SCAN+rVV10", "program": "dft", "energy_above_hull_meV_per_atom": 8, "magnetic_order": "none"}, "notes_on_the_results": {"notes": ["Without the coupling, the valence edge at Γ has three levels within 155 meV. With it, the second pair of levels there lies 126 meV lower than the first, and the third 189 meV lower. The closest fit to one threefold level has a split-off energy of 79 meV. That doesn't count as a value, since without the coupling another level lies only 24 meV beyond them, and may be among those pairs.", "Without the coupling, the conduction edge isn't a threefold level that lies clear of the other bands, so it gets no split-off energy."]}, "run_times": {"this_property": ["r²SCAN single point, 2 runs (12 atoms): 9 s (48 k-points) and 20 s (144 k-points) on 4 vCPUs (Intel Xeon).", "r²SCAN single point with band energies (12 atoms, 48 k-points, bands at 66 k-points): 10 s on 16 vCPUs (Intel Xeon).", "r²SCAN single point with band energies, 2 runs (12 atoms, 48 k-points): 9 s (bands at 7 k-points) and 12 s (bands at 16 k-points) on 4 vCPUs (Intel Xeon).", "r²SCAN+SOC single point with band energies (12 atoms, 48 k-points, with a search for the band edges over many further k-points): 15 s on 16 vCPUs (Intel Xeon).", "Together these used 10 vCPU-minutes."]}}